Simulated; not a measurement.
{"formula": "EuMg2Sb2", "space_group": "P-3m1", "property": "band gap and magnetic moments under pressure", "method": {"name": "r²SCAN+rVV10, from cells of slightly less and more volume with the shape and atoms relaxed, at 0 K", "program": "dft", "known_error": "In our tests of r²SCAN on nine mostly stiff crystals without moments, the gap's dE/d ln V was on average 1.0 eV from the measured one and its dE/dP 7 meV per GPa, though a soft crystal's error per GPa can be many times that, and those tests say nothing of a magnet's slopes."}, "notes": ["The remaining notes are on the crystal's structure and ground state.", "r²SCAN can make the volume of a compound of divalent Eu 5% too small.", "r²SCAN puts europium's filled 4f states too high, so the real gap may be much wider than r²SCAN's.", "With spin–orbit coupling a gap in r²SCAN+rVV10 is usually too narrow, so it needn't be nearer the real one than the gap without.", "r²SCAN+rVV10 can choose the wrong magnetic order, or give one to a crystal that really has none."], "caution": "Some of these results are doubtful; see the notes after them.", "values": {"gap_slope_with_pressure_meV_per_GPa": -43.7, "gap_slope_with_log_volume_eV": 1.89, "least_direct_gap_slope_with_log_volume_eV": 1.47, "log_moment_slope_with_log_volume": 0.02, "hydrostatic_bulk_modulus_GPa": 43.3}, "structure": {"cell": {"a": 4.684, "c": 7.655}, "sites": [["Eu", "1a", 0, 0, 0], ["Mg", "2d", "1/3", "2/3", 0.3695], ["Sb", "2d", "1/3", "2/3", 0.7487]], "relaxed_in": "r²SCAN+rVV10", "starting_structure": "a measured one from the Crystallography Open Database"}, "ground_state": {"method": "r²SCAN+rVV10", "program": "dft", "energy_above_hull_meV_per_atom": 0, "band_gap_eV": 0.12, "band_gap_with_spin_orbit_eV": 0.0, "magnetic_order": "antiferromagnetic", "kind_of_order_is_decided_in_this_method": false}, "notes_on_the_results": {"notes": ["With 1% less and more volume (steps of 0.01 in ln V), and the shape and atoms relaxed, in the same magnetic order, the pressure changes by +0.44 and −0.42 GPa, which is a bulk modulus of 43.3 GPa. Each 1% of volume changes a by 0.30% and c by 0.41%.", "The r²SCAN+rVV10 gap changes by −19 meV when squeezed and by +19 meV when stretched, so dE/d ln V is 1.89 eV and dE/dP is −43.7 meV per GPa.", "The least direct gap changes by −14 meV when squeezed and by +15 meV when stretched, so its dE/d ln V is 1.47 eV and its dE/dP is −33.9 meV per GPa.", "The integral of the spin density's size, which is 1.45 μB per atom, changes by −0.02% when squeezed and by +0.02% when stretched, so d ln m/d ln V is 0.02.", "Spin–orbit coupling closes the gap in r²SCAN+rVV10, so these values, which leave it out, may be far off.", "The remaining notes are on the crystal's structure and ground state.", "The magnetic order is undecided, since the lowest states are too close to rank with confidence."]}, "run_times": {"this_property": ["r²SCAN+rVV10 relaxation in a fixed cell, 5 runs (10 atoms, 192 k-points, spin-polarised): from 10 s (1 step) to 21 s (3 steps) on 16 vCPUs (AMD EPYC), summing to 70 s.", "r²SCAN+rVV10 single point with band energies, 3 runs (10 atoms, 192 k-points, bands at 69 k-points, spin-polarised): 13 to 17 s each on 16 vCPUs, summing to 45 s.", "Together these used 31 vCPU-minutes."]}}